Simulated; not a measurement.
{"series": "Core levels after adsorption of H2S on hydroxylated crystalline oxides", "what_changes": "the oxide", "about": "These values are gathered from the members' own records, and the series may have further members that aren't given here. A pair of members is compared in the methods that have both. The methods disagree on it if two put it in opposite orders, each by more than any stated margin, and it's otherwise too close to tell if one is within that margin. Signs are counted likewise. A percentage is null where the mean size is within the margin. Agreement between methods doesn't show that they're right.", "quantities": [{"quantity": "S 2p3/2 binding energy from the clean face's vacuum level, in eV", "methods_and_checks": ["Plane-wave PAW DFT in VASP 6.6.1, as the difference of total energies with and without a core hole, corrected on a surface for the hole's periodic images. Each functional takes the same structure, which r²SCAN+rVV10 in our DFT code relaxed, mostly from a learned potential's proposal. Each element's binding energies are tied to one measured line, so the functionals' agreement on their size shows little, and it's their changes between members that test them. The runs have a frozen core, and on our test molecules r²SCAN's 2p shifts of Al, Si, P and S were on average 6 to 7% larger than all-electron PySCF's, by up to 0.6 eV, and some metals' were off by as large a share or more. A small shift whose initial- and final-state parts nearly cancel can be off by a larger one. A member with unlike atoms of an element gives the sort that its note names. Unless the quantity names an element, that atom can be of another element from one member to the next, as the one that binds comes first. Outside metals each face has its own zero, its vacuum level, so a change of binding energy between faces includes that of their potentials, and spectra wouldn't show it as it stands. Members can differ in their site and coverage, and their own records have the known errors."], "members": [{"member": "hydroxylated monoclinic ZrO₂(-111), with 4.5 bridging OH per nm²", "note": "2p3/2 of S in H2S, bonded to 2 H, and to Zr of the surface; its sort is unchecked against measurements", "r²SCAN": 168.69, "HSE06": 168.76, "PBEsol": 168.61}, {"member": "hydroxylated monoclinic HfO₂(-111), with 2.3 terminal OH and 2.3 bridging OH per nm²", "note": "2p3/2 of S in H2S, bonded to 2 H, and to Hf of the surface; its sort is unchecked against measurements", "r²SCAN": 168.4, "HSE06": 168.46, "PBEsol": 168.34}], "agreement": {"margin": 0.1, "all methods": {"on_each_member's_sign": {"agree": 2, "disagree": 0}, "on_each_pair's_order": {"agree": 1, "disagree": 0}}, "HSE06 against r²SCAN": {"on_each_member's_sign": {"agree": 2, "disagree": 0}, "on_each_pair's_order": {"agree": 1, "disagree": 0}, "mean_difference": 0.065, "mean_absolute_difference_as_percent_of_the_mean_size": 0.0, "mean_absolute_difference_in_changes_between_members_as_percent_of_their_mean_size": 3.4}, "PBEsol against r²SCAN": {"on_each_member's_sign": {"agree": 2, "disagree": 0}, "on_each_pair's_order": {"agree": 1, "disagree": 0}, "mean_difference": -0.07, "mean_absolute_difference_as_percent_of_the_mean_size": 0.0, "mean_absolute_difference_in_changes_between_members_as_percent_of_their_mean_size": 6.9}}}, {"quantity": "shift from free H2S's S bonded to 2 H, in eV", "methods_and_checks": ["Plane-wave PAW DFT in VASP 6.6.1, as the difference of total energies with and without a core hole, corrected on a surface for the hole's periodic images. Each functional takes the same structure, which r²SCAN+rVV10 in our DFT code relaxed, mostly from a learned potential's proposal. Each element's binding energies are tied to one measured line, so the functionals' agreement on their size shows little, and it's their changes between members that test them. The runs have a frozen core, and on our test molecules r²SCAN's 2p shifts of Al, Si, P and S were on average 6 to 7% larger than all-electron PySCF's, by up to 0.6 eV, and some metals' were off by as large a share or more. A small shift whose initial- and final-state parts nearly cancel can be off by a larger one. A member with unlike atoms of an element gives the sort that its note names. Unless the quantity names an element, that atom can be of another element from one member to the next, as the one that binds comes first. Outside metals each face has its own zero, its vacuum level, so a change of binding energy between faces includes that of their potentials, and spectra wouldn't show it as it stands. Members can differ in their site and coverage, and their own records have the known errors."], "members": [{"member": "hydroxylated monoclinic ZrO₂(-111), with 4.5 bridging OH per nm²", "note": "2p3/2 of S in H2S, bonded to 2 H, and to Zr of the surface; counted from free H2S's S bonded to 2 H; its sort is unchecked against measurements", "r²SCAN": -1.51, "HSE06": -1.44, "PBEsol": -1.59}, {"member": "hydroxylated monoclinic HfO₂(-111), with 2.3 terminal OH and 2.3 bridging OH per nm²", "note": "2p3/2 of S in H2S, bonded to 2 H, and to Hf of the surface; counted from free H2S's S bonded to 2 H; its sort is unchecked against measurements", "r²SCAN": -1.8, "HSE06": -1.74, "PBEsol": -1.86}], "agreement": {"margin": 0.1, "all methods": {"on_each_member's_sign": {"agree": 2, "disagree": 0}, "on_each_pair's_order": {"agree": 1, "disagree": 0}}, "HSE06 against r²SCAN": {"on_each_member's_sign": {"agree": 2, "disagree": 0}, "on_each_pair's_order": {"agree": 1, "disagree": 0}, "mean_difference": 0.065, "mean_absolute_difference_as_percent_of_the_mean_size": 3.9, "mean_absolute_difference_in_changes_between_members_as_percent_of_their_mean_size": 3.4}, "PBEsol against r²SCAN": {"on_each_member's_sign": {"agree": 2, "disagree": 0}, "on_each_pair's_order": {"agree": 1, "disagree": 0}, "mean_difference": -0.07, "mean_absolute_difference_as_percent_of_the_mean_size": 4.2, "mean_absolute_difference_in_changes_between_members_as_percent_of_their_mean_size": 6.9}}}, {"quantity": "shift from the substrate's own line, of a surface atom that the species has changed, in eV", "methods_and_checks": ["Plane-wave PAW DFT in VASP 6.6.1, as the difference of total energies with and without a core hole, corrected on a surface for the hole's periodic images. Each functional takes the same structure, which r²SCAN+rVV10 in our DFT code relaxed, mostly from a learned potential's proposal. Each element's binding energies are tied to one measured line, so the functionals' agreement on their size shows little, and it's their changes between members that test them. The runs have a frozen core, and on our test molecules r²SCAN's 2p shifts of Al, Si, P and S were on average 6 to 7% larger than all-electron PySCF's, by up to 0.6 eV, and some metals' were off by as large a share or more. A small shift whose initial- and final-state parts nearly cancel can be off by a larger one. A member with unlike atoms of an element gives the sort that its note names. Unless the quantity names an element, that atom can be of another element from one member to the next, as the one that binds comes first. Outside metals each face has its own zero, its vacuum level, so a change of binding energy between faces includes that of their potentials, and spectra wouldn't show it as it stands. Members can differ in their site and coverage, and their own records have the known errors."], "members": [{"member": "hydroxylated monoclinic ZrO₂(-111), with 4.5 bridging OH per nm²", "note": "3d5/2 of surface Zr bonded to 6 O, and to S of the species; its sort is unchecked against measurements", "r²SCAN": -0.24, "HSE06": -0.25, "PBEsol": -0.23}, {"member": "hydroxylated monoclinic HfO₂(-111), with 2.3 terminal OH and 2.3 bridging OH per nm²", "note": "4f7/2 of surface Hf bonded to 6 O, and to S of the species; its sort is unchecked against measurements", "r²SCAN": 0.11, "HSE06": 0.12, "PBEsol": 0.1}], "agreement": {"margin": 0.1, "all methods": {"on_each_member's_sign": {"agree": 1, "disagree": 0, "too_close_to_tell": 1}, "on_each_pair's_order": {"agree": 1, "disagree": 0}}, "HSE06 against r²SCAN": {"on_each_member's_sign": {"agree": 2, "disagree": 0}, "on_each_pair's_order": {"agree": 1, "disagree": 0}, "mean_difference": 0.0, "mean_absolute_difference_as_percent_of_the_mean_size": 5.7, "mean_absolute_difference_in_changes_between_members_as_percent_of_their_mean_size": 5.7}, "PBEsol against r²SCAN": {"on_each_member's_sign": {"agree": 1, "disagree": 0, "too_close_to_tell": 1}, "on_each_pair's_order": {"agree": 1, "disagree": 0}, "mean_difference": 0.0, "mean_absolute_difference_as_percent_of_the_mean_size": 5.7, "mean_absolute_difference_in_changes_between_members_as_percent_of_their_mean_size": 5.7}}}]}